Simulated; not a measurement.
{"formula": "IrS2", "space_group": "Pnma", "property": "point defect", "of": {"defect": "S vacancy", "site": ["S", "4c", 0.4914, 0.25, 0.723]}, "method": {"name": "HSE06 supercell at one k-point, with the atoms held where r²SCAN left them after a search in PBEsol, and corrected for its size", "program": "VASP 6.6.1, with our DFT code for the band gap and the permittivities, and pydefect 0.10.1 for the correction", "known_error": "Seven anion vacancies' levels were 0.5 eV from measured ones on average."}, "caution": "Some of these results are doubtful; see the notes after them.", "structure": {"cell": {"a": 19.949, "b": 3.58, "c": 5.655}, "sites": [["Ir", "4c", 0.0773, 0.25, 0.0733], ["Ir", "4c", 0.3038, 0.25, 0.0588], ["S", "4c", 0.1237, 0.25, 0.4531], ["S", "4c", 0.2633, 0.25, 0.6792], ["S", "4c", 0.3591, 0.25, 0.4366], ["S", "4c", 0.4914, 0.25, 0.723]], "relaxed_in": "r²SCAN", "starting_structure": "a measured one from the Crystallography Open Database"}, "values": {"host_band_gap_eV": 1.13, "stable_charges": [0], "further_charges_may_be_stable": true, "transition_levels": []}, "ground_state": {"method": "r²SCAN", "program": "our DFT code", "energy_above_hull_meV_per_atom": 0, "magnetic_order": "none"}, "notes_on_the_results": {"notes": ["Charges from +2 to −2 were calculated, in a supercell of 96 atoms whose images lie 9.1 Å apart. There, at one mean-value k-point, away from Γ, VASP relaxed 15 defect structures with PBEsol, and then, with r²SCAN, the best at each charge that the defect held. A relaxation stops, often at its first step in the second functional, once it is predicted to gain under 4 meV more in the first or 8 meV in the second, and that gain is counted. One that runs out of steps may have up to 50 meV left. The size correction (after Kumagai and Oba) uses a static permittivity of 14.5 to 18.8 by axis. Of three sites it is on the one that is lowest at a charge of 0, by 0.72 and 1.09 eV in PBEsol. Its other charges were started only there, and on another site its levels may differ. Of the four sites that S has, only three were calculated.", "VASP then ran HSE06 on five of the defect's structures and on the perfect cell, with the atoms held. Those are the states that were stable in r²SCAN or might become so, and the hybrid hasn't tested any other charge. The valence-band top is the perfect cell's highest level, moved by r²SCAN's step from its k-point to the true top, and the gap of 1.1 eV is HSE06's by our DFT code. These values leave out spin–orbit coupling, which hardly changes the ground state's gap.", "A charge of +1 isn't counted, since its last carriers may belong to the host, and stay near the defect only in so small a cell. But it may be a real state of the defect.", "As the Fermi level rises through the gap, the defect's charge seems to go from +1 to 0. (+1/0) isn't settled, and came out 0.24 eV above the valence-band top and 0.89 eV below the conduction-band bottom. No negative state was found to be stable in the gap (though the crossing (0/−1) lies only 0.10 eV inside the conduction band).", "Counting from the valence-band top, the study from r²SCAN's energies, in the same gap, has no level in the gap.", "At a charge of 0, its 3 nearest Ir (at first 2.40 Å away) move by under 0.05 Å on average. At a charge of +1, with one unpaired electron and 45% of the atoms' spin on three Ir, its 3 nearest Ir (at first 2.40 Å away) move about 0.05 Å outwards.", "The remaining notes are on the crystal's structure and ground state.", "Only estimates put some other structures of this formula higher, so one may still be lower. They rest partly on stored DFT results in our DFT code's r²SCAN, and partly on a structure that a learned potential relaxed, and DFT didn't.", "At its size, the gap in r²SCAN is typically 20 to 40% too narrow, by our tests, and can be under half the real one."]}, "run_times": {"this_property": ["Our DFT code, r²SCAN single point (24 atoms, 24 k-points): 14 s on 4 vCPUs (AMD EPYC).", "Our DFT code, HSE06 single point with band energies (24 atoms, 42 k-points, bands at 4 k-points): 3.2 min on 32 vCPUs (AMD EPYC).", "Our DFT code, r²SCAN single point with band energies (24 atoms, 80 k-points, bands at 4 k-points): 9 s on 16 vCPUs (AMD EPYC).", "Our DFT code, r²SCAN DFPT Γ-point phonons, permittivity and Born charges with their ground state (24 atoms, 96 k-points, further k-points of its own for the field's response): 4.4 min on 16 vCPUs (AMD EPYC).", "pydefect, finite-size charge corrections, 18 runs: 2 to 4 s each on 4 vCPUs, summing to 44 s.", "Its runs, timed or not, include those on the perfect crystal, and the semilocal search for the defect's structures."]}}